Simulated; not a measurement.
{"material": "amorphous SiO₂/largely crystalline HfO₂ with an oxide layer of 75% Mg and 25% Pr", "family": "dipole layers between amorphous silica and largely crystalline hafnia", "design": {"dopant": "Mg", "codopant": "Pr", "share": 25}, "added_cations_1e14_per_cm2": {"Mg": 5.44, "Pr": 1.81}, "method": "Learned potentials made this structure. NEP89 quenched the two films, and PET-MAD relaxed them, and then, with every mass set to 25 u, melted the middle of the stack at 5000 K, held it at 3200 K for 4.5 ps, cooled it to 1400 K in 9 ps and then to 100 K, and relaxed it. r²SCAN in our DFT code at 500 eV (PAW, Γ point, dipole correction) then relaxed it for up to 12 steps, towards 0.12 eV/Å. Atoms tagged 0 stayed where the potentials put them, and those tagged 2 moved as one body. The undoped stacks' and crystalline oxides' values were calculated beforehand in our DFT code, with the same PAW files. A threshold shift is the vacuum step of a blank, which is the same stack with a layer of HfO₂, less this stack's. The learned potential is poor for open 4f shells, so it melted La in place of Pr, and only the DFT relaxation tells the two apart. There Pr is trivalent, with its 4f electrons held in the core, so their levels are left out of the gap.", "check_against_measurements": {"summary": "This method missed its check against measured shifts twice. At first, against the stack with no layer, only three of La, Al, Y, Mg and Sc had the right sign, where four were asked. The blank was brought in after that, and Ti, Ta, Sr and three lanthanides were tried, the last with Y standing in for them in the melt. Differences between layers were then 0.32 V off (root mean square), where 0.25 was allowed and predicting no change gives 0.44. Against the blank, ten of the 11 shifts were too negative, and two of the three measured as positive weren't reproduced. The most negative shift was about twice the largest reported for it, and for the four new elements with negative measured shifts, differences were no better than predicting none. So the check supports a large change's direction, and not its size. Most measured doses are unknown, and two values are inferred from abstracts. The other elements, and the gap, thickness and energy, are unchecked.", "properties": {"threshold shift": {"bar": "missed, with differences between layers 0.32 V off, where 0.25 was allowed and predicting no change gives 0.44, and two of three measured positive shifts not reproduced", "least_change_taken_as_resolved": "0.75 V"}}}, "limits": "There is no silicon channel, gate metal or fixed charge, and the layer was put at the interface by hand. The potentials have no explicit long-range electrostatics. PET-MAD's energies favour large dipoles more than r²SCAN's do, so it probably exaggerates differences between layers. The slab's free faces can set its gap. The melt's height is fixed by an assumed volume for each oxide, which the added thickness mostly repeats.", "caution": "Some of these results are doubtful; see the notes after them.", "zero_of_the_shifts": "The blank only adds HfO₂ to HfO₂, which should shift nothing, yet its vacuum step lies 0.26 ± 0.05 V from that of the stack with no layer, for an unknown cause. So the zero of these shifts is unsure by about that much, and those from the blank were mostly more negative than the measured ones.", "cells": 128, "threshold_shift_V": {"mean": -0.412, "standard_error": 0.072}, "added_thickness_angstrom": {"mean": 1.75, "standard_error": 0.022}, "slab_gap_r2SCAN_plus_HSE06_opening_eV": {"mean": 4.899, "standard_error": 0.047}, "energy_per_cation_from_crystalline_oxide_eV": {"mean": -0.11, "standard_error": 0.033}, "single_cells_shifts_V": [-0.7, 0.26, -0.39, -1.88, 0.17, 0.39, 1.11, 0.49, -1.2, 0.25, -0.37, -0.45, 0.76, -0.62, 0.11, -0.18, -0.99, -0.87, 0.3, -0.24, -1.5, -1.1, -0.62, -0.21, -1.02, -0.47, -0.79, -1.27, 0.48, -1.08, -0.67, -0.15, -1.89, -0.86, 0.54, -1.67, -1.08, -0.67, -0.79, -0.63, -1.0, 0.22, -0.44, -0.31, -1.18, -0.77, 0.63, 0.35, 0.85, -0.21, -0.91, -1.77, 0.34, -0.07, 1.33, -0.69, 0.29, -0.25, -0.34, -0.4, 0.55, -0.72, -0.46, -1.33, -0.04, -1.43, -1.03, -0.51, -1.08, -2.5, 0.73, 2.94, 0.3, -0.44, 0.35, -2.37, -0.07, -1.0, -0.55, 0.02, -0.39, -0.47, -0.36, -0.63, 0.47, -1.04, -0.25, -0.32, -1.22, -1.73, -0.31, 0.3, -0.41, 0.33, -0.5, 0.88, -0.74, -0.52, -0.79, -1.14, 0.1, 0.3, 0.92, -2.1, -1.68, -0.81, -0.16, 0.42, -0.38, -0.41, 0.71, -0.46, -0.04, -1.22, -0.78, -0.27, 1.11, -0.91, 0.62, -1.2, -2.03, -0.5, 0.16, -1.0, 0.24, -0.14, -0.27, -1.59], "report": "Means over 128 cells, each ± its standard error. Of its oxygens, 58% also bind Si and 53% Hf. Its depths have a standard deviation of 2.1 Å.\nPr: effective coordination number 5.4, with Pr–O bonds of 2.42 Å. Of its oxygens, 53% also bind Si and 56% Hf. Its depths have a standard deviation of 1.6 Å.\nAgainst the stack with no layer, Si–O–Si bridges change by −3.3 ± 0.2 a cell, and oxygens on just one Si by +6.8 ± 0.4. Against the blank, whose HfO₂ itself opens about two bridges, they change by −1.3 ± 0.2 and +2.7 ± 0.3.\nThickness added to the stack with no layer: +1.75 ± 0.02 Å. The melt was held 1.88 Å taller, by an assumed 25.9 Å³ for each added cation with its oxygen, so this thickness mostly repeats an input.\nGap of the whole slab: 4.90 ± 0.05 eV, against 5.09 in the blank. It is r²SCAN's mean of 3.86 eV, plus the 1.03 eV that HSE06 adds in 4 of the cells.\nIn r²SCAN the highest filled state lies 95% on O, with 25% in the two unmelted outer layers. In r²SCAN the lowest empty state lies 47% on O, 41% on Hf, 6% on Si, with 63% in the two unmelted outer layers. A state's shares are as our DFT code divides it among the atoms, and another division would give other shares.\nEnergy to take in a cation from MgO (space group 225, relaxed in r²SCAN in VASP) and Pr₂O₃ (space group 206, relaxed in r²SCAN in VASP): −0.11 ± 0.03 eV. It includes what the fast quench leaves in the glass.\nThe learned potential is poor for open 4f shells, so it melted La in place of Pr, and only the DFT relaxation tells the two apart. There Pr is trivalent, with its 4f electrons held in the core, so their levels are left out of the gap.\nr²SCAN's root mean square force on the melted atoms was 0.20 eV/Å before it relaxed them. The largest force left in a cell has a median of 0.10 eV/Å, and is at most 1.13.", "notes_on_the_results": {"known_limit": "Where our DFT code holds a lanthanide's 4f shell in the core, it uses pslibrary's PAW files with an added f projector. That projector was set by agreement with VASP, so a repeat in VASP isn't wholly independent. "}, "run_times": ["melt and quench of 2 cells with the learned potential PET-MAD, 64 runs (161 atoms): 2,188 to 4,863 s each on 4 vCPUs (AMD EPYC, Intel Xeon).", "r²SCAN relaxation in our DFT code, 128 runs (161 atoms): 121 to 919 s each on 16 vCPUs (AMD EPYC, Intel Xeon).", "HSE06 single point in our DFT code, 4 runs (161 atoms): 596 to 662 s each on 16 vCPUs (AMD EPYC)."]}